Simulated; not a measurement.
{"formula": "Sc5MgPd4", "space_group": "P4/mmm", "property": "optical response and colour of a metal", "method": {"name": "r²SCAN", "program": "dft", "known_error": "In our tests on 21 metals, its reflectance near 633 nm missed the measured one by 4 percentage points in the median, but by 19 to 28 in copper, TiN and AuAl₂, and in an earlier test by 38 in VN."}, "notes": ["The spectrum is that of independent particles, without local fields or spin–orbit coupling. The free electrons' damping isn't calculated, but taken as 0.1 eV. The transitions between bands are smeared by 0.1 eV, and their lifetimes, which would smooth peaks and dips, are left out.", "A reflectance is a flat surface's at normal incidence, and the colour is that of its mirror reflection in daylight. They and ε are means over polarisations. The film is free-standing and has that mean ε, and the sunlight is AM1.5G. The sphere is far smaller than the wavelength, and a value for a range is a mean over photon energy. The dip is the lowest clear local minimum from 390 to 750 nm, and its place is only rough.", "The lowest plasmon is taken as the first energy at which ε₁ rises through zero with an ε₂ under 2, or under 5 if that zero is sharp. The strongest peak of energy loss can lie far higher. Over 8 eV ε₁ often grazes zero, so the plasmon can be many eV wide, and another zero could have counted. Its energy hasn't been tested against measurement."], "structure": {"cell": {"a": 3.309, "c": 17.397}, "sites": [["Sc", "1a", 0, 0, 0], ["Sc", "2g", 0, 0, 0.1886], ["Sc", "2g", 0, 0, 0.3747], ["Mg", "1d", 0.5, 0.5, 0.5], ["Pd", "2h", 0.5, 0.5, 0.0952], ["Pd", "2h", 0.5, 0.5, 0.286]], "relaxed_in": "r²SCAN", "starting_structure": "a calculated one from the Alexandria database"}, "values": {"unscreened_plasma_energy_of_free_electrons_eV": 5.3, "least_unscreened_plasma_energy_over_polarisations_eV": 4.53, "polarisation_of_plasmon_and_onset": "across c", "lowest_plasmon_eV": 11.01, "interband_onset_eV": null, "reflectance_percent": {"450 nm": 25, "550 nm": 49, "633 nm": 59, "650 nm": 60}, "permittivity_at_633_nm": {"ε1": -6.1, "ε2": 8.3}, "dip_in_reflectance": {"wavelength_nm": 440, "reflectance_percent": 24}, "interband_ε2": {"0.5 eV": 49, "0.75 eV": 24, "1 eV": 18, "1.25 eV": 11, "1.5 eV": 9.6, "2 eV": 7.5, "3 eV": 5.4, "5 eV": 13}, "plasmonic_quality_−ε1/ε2_at_633_nm": 0.74, "colour_CIELAB": {"L*": 75, "a*": 2, "b*": 29, "C*": 29}, "sunlight_absorbed_by_an_opaque_piece_percent": 39, "daylight_through_a_10_nm_film_percent": 53, "width_of_hyperbolic_range_eV": 0.0, "absorption_of_a_small_sphere_in_water_um2_per_um3": {"400 to 700 nm": 31, "700 to 1350 nm": 7.4}, "mean_interband_ε2_from_800_to_2500_nm": 19}, "ground_state": {"method": "r²SCAN", "program": "dft", "energy_above_hull_meV_per_atom": 19, "magnetic_order": "none"}, "notes_on_the_results": {"notes": ["The free electrons' plasma energy is 5.30 eV (5.7 across c and 4.5 along c). The plasmon is given for light polarised across c, where the crystal conducts best. That polarisation's ε₁ first rises through zero at 2.57 eV, but with an ε₂ of 4.9 that is too damped to count as a plasmon. With such a loss a zero counts only if its width is under a fifth of its energy, and this one's width is 1.17 eV. The lowest zero that is sharp, or has little loss, is the plasmon at 11.01 eV.", "Up to 8 eV, the mean ε₂ of the transitions between bands has a local peak of 15 at 4.7 eV. For light polarised across c, the ε₂ of the transitions between bands is already over 1 at 0.3 eV, the lowest energy that is looked at, so no onset is given. A clear window, in which it stays under 1 just above the plasmon, is looked for only where the plasmon lies under 5 eV.", "Between 0.5 and 5 eV, a small sphere of it in water absorbs with its most prominent peak at 2.40 eV, where its cross-section for each volume is 45 μm² per μm³ and ε is −2.6 + 4.7i for the polarisation that absorbs most. The sphere's plasmon needs ε₁ near −3.5 and a small ε₂."]}, "run_times": {"this_property": ["r²SCAN single point with independent-particle optics (10 atoms, 324 k-points, 162-point k-mesh for the optics, 174 bands, k·p interpolation between the k-points): 2.0 min on 4 vCPUs (AMD EPYC)."]}}